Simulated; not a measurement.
{"material": "amorphous Sb₃₄As₂₀Se₄₆", "nominal_atomic_percent": {"As": 20.0, "Sb": 34.0, "Se": 46.0}, "how_its_cells_were_made": "A learned potential (a NEP) cooled 6 melts of about 100 atoms (starting temperature 1200 K) at 0.7 K/ps, under 0.3 GPa, and another, PET-MAD, annealed them. VASP, in r²SCAN+rVV10 without spin, then relaxed each glass's atoms and volume at 0 K. The melts were cooled under a load, which was chosen to bring six trial glasses near their measured densities. So fast a quench leaves more disorder than a real glass has, and the composition may really crystallise or unmix.", "cell": "Number 1 of 6. One cell's values scatter about the glass's.", "atoms_in_the_cell": {"As": 20, "Sb": 34, "Se": 46}, "structure": {"method": "A learned potential's quench, last relaxed in r²SCAN+rVV10 by our DFT code.", "cubic_cell_side_angstrom": 14.318, "positions_angstrom": {"As": [[13.02, 5.91, 11.74], [3.93, 7.8, 11.05], [9.9, 5.56, 0.2], [11.18, 0.5, 12.38], [10.6, 2.41, 13.81], [7.94, 11.3, 3.3], [3.55, 1.01, 9.46], [8.91, 14.03, 1.24], [9.77, 0.04, 8.87], [2.24, 11.01, 7.56], [5.19, 5.74, 10.35], [1.12, 6.34, 11.95], [1.06, 2.19, 12.73], [10.08, 4.35, 12.37], [12.51, 7.58, 10.02], [1.83, 7.51, 9.79], [10.24, 6.24, 3.46], [8.4, 2.08, 0.75], [7.26, 13.63, 3.01], [7.48, 5.98, 13.99]], "Sb": [[1.61, 11.71, 3.17], [5.14, 9.51, 9.36], [9.1, 9.01, 8.26], [11.48, 2.1, 3.43], [5.79, 10.13, 4.49], [1.98, 0.78, 5.88], [3.09, 9.16, 0.43], [4.88, 13.21, 8.38], [9.69, 11.33, 5.4], [7.88, 9.6, 1.08], [11.1, 3.77, 8.91], [5.82, 1.5, 10.89], [1.81, 3.94, 10.79], [9.91, 6.76, 6.08], [8.67, 12.7, 13.16], [12.89, 2.49, 0.88], [13.57, 4.06, 5.89], [1.13, 10.17, 9.93], [12.03, 7.2, 14.0], [13.44, 1.37, 11.03], [11.43, 11.67, 10.19], [13.68, 7.68, 2.98], [11.24, 13.68, 2.56], [5.01, 3.2, 7.39], [9.76, 8.8, 12.29], [7.03, 6.74, 5.52], [2.44, 14.29, 11.82], [8.31, 1.32, 6.94], [4.2, 3.57, 3.95], [2.08, 6.12, 2.51], [14.0, 11.17, 0.03], [3.94, 2.25, 0.57], [5.05, 13.03, 1.58], [13.4, 12.82, 6.13]], "Se": [[0.55, 8.74, 14.01], [6.72, 4.1, 5.48], [5.6, 0.41, 13.81], [7.06, 7.48, 8.45], [3.49, 6.54, 0.42], [12.42, 9.56, 11.53], [2.5, 9.24, 3.0], [2.01, 12.19, 0.47], [12.82, 14.22, 0.47], [9.41, 1.4, 10.82], [5.7, 3.73, 1.81], [7.05, 3.03, 8.99], [8.87, 10.59, 10.55], [9.08, 2.91, 2.87], [3.71, 9.1, 7.2], [4.18, 4.09, 11.89], [3.39, 11.21, 10.68], [10.02, 13.87, 5.46], [7.98, 6.81, 2.95], [10.39, 10.99, 14.04], [10.14, 4.22, 6.52], [6.78, 13.46, 10.08], [5.56, 8.99, 2.07], [7.14, 8.03, 12.77], [12.09, 10.79, 7.97], [11.64, 1.36, 7.97], [7.7, 4.28, 12.25], [3.83, 6.11, 4.43], [13.37, 10.96, 2.59], [13.47, 4.66, 8.44], [1.87, 3.55, 2.44], [4.35, 12.23, 4.39], [7.73, 11.08, 7.03], [0.07, 0.24, 4.23], [13.7, 6.61, 5.44], [3.54, 0.64, 2.56], [13.26, 5.6, 1.31], [0.65, 13.99, 7.86], [10.18, 6.97, 10.04], [3.93, 5.4, 8.36], [1.76, 3.32, 6.31], [6.62, 11.3, 13.82], [0.04, 13.26, 11.24], [6.08, 0.22, 6.34], [11.13, 8.4, 2.92], [0.6, 10.58, 5.79]]}}, "density": {"method": "The volume that VASP's r²SCAN+rVV10 gave after the learned potential's quench.", "known_error": "It was about 4% under the measured density in 32 chalcogenide glasses and films.", "g_per_cm3": 5.25}, "thermal_conductivity": {"method": "Calculated by the harmonic theory of Allen and Feldman, in r²SCAN+rVV10 without spin, by our plane-wave PAW DFT code. That relaxed the cell's atoms again at its volume, to 0.003 eV/Å, and found its force constants by perturbation theory, at 300 eV and Γ. They were interpolated to 4×4×4 wavevectors, with the long-ranged forces of the Born charges. A mode's diffusivity sums its couplings to the others by the heat flux, and we gave that sum's delta function a Gaussian's standard deviation of 0.35 meV, which is four spacings of the lower half of the modes. The modes have Bose–Einstein statistics, and the structure is frozen at every temperature. Anharmonicity, the long free paths of sound waves, any electrons' heat and a film's interfaces are left out.", "known_error": "It usually reads low, and it failed its check on changes. For about 35 chalcogenide glasses and films at room temperature, it gave a median of about 0.75 of the measured value, and 0.6 to 1.15 for eight in ten. Most bulk selenides read about 0.7, as did Ge₂Sb₂Te₅, the best-measured film, while one laboratory's films and two Te-rich glasses mostly read high. It followed the changes among bulk Ge–Ga–Se glasses, but among like tellurides it did worse than assuming none. Other temperatures are unchecked, and many such glasses soften or crystallise below 600 K.", "at_300_k_w_per_m_k": 0.166, "along_x_y_and_z_at_300_k_w_per_m_k": [0.17, 0.163, 0.165], "by_temperature_w_per_m_k": {"100 K": 0.149, "150 K": 0.159, "200 K": 0.163, "250 K": 0.165, "300 K": 0.166, "400 K": 0.167, "500 K": 0.168, "600 K": 0.168}}, "dielectric_response": {"method": "Perturbation theory in r²SCAN+rVV10 by our DFT code, on one shifted k-point, with the ions' part from the harmonic modes at Γ. One soft mode can dominate that part in a cell.", "known_error": "These weren't checked against measurements, and defect levels in a quenched cell's gap can inflate them. In 99 chalcogenide cells the electronic constant was a median 6% above that of a method in VASP, and the static one 9%. In this cell, the program warned that the k-points may be too few for this response.", "electronic_dielectric_constant": 12.8, "static_dielectric_constant": 27.3, "mean_born_charges_e": {"As": 0.29, "Sb": 2.9, "Se": -2.27}}, "run_times": ["r²SCAN+rVV10 relaxation, perturbation theory with a field and Allen–Feldman sums in our DFT code (100 atoms): 1,088 s on 16 vCPUs (AMD EPYC)."]}